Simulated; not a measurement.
{"formula": "AlTa2O6", "space_group": "P4_2/mnm", "property": "magnetic ground state among collinear orders", "method": {"name": "r²SCAN", "program": "dft", "known_error": "On insulators without a U in our tests, it told rightly whether a magnet has a net moment or is an antiferromagnet in 124 of 135, missed measured ordered moments by 0.4 μB on average, and gave an order to 9 of 22 that really have none. Its competing phases and elements may have used one too. Put on one zero, their energies agreed within 0.13 meV per atom in nine of ten, but about one magnetic run in fifty ended in another state."}, "notes": ["The moments are spins alone, and a site's is that within a sphere whose radius is about 0.4 of its atom's shortest bond.", "The values with spin–orbit coupling rest on a further run, with no atom moved and the spins started along c. All the others leave it out."], "caution": "Some of these results are doubtful; see the notes after them.", "structure": {"cell": {"a": 4.632, "c": 8.98}, "sites": [["Al", "2a", 0, 0, 0], ["Ta", "4e", 0, 0, 0.3392], ["O", "4f", 0.2859, 0.2859, 0], ["O", "8j", 0.3053, 0.3053, 0.3398]], "relaxed_in": "r²SCAN", "starting_structure": "a calculated one from the Alexandria database"}, "values": {"magnetic_order": "antiferromagnetic", "kind_of_order_is_decided_in_this_method": true, "net_moment_μB_per_formula_unit": 0.0, "site_moments_μB": {"Ta": [0.18, -0.18]}, "with_spin_orbit": {"sizes_of_spin_moments_μB": {"Ta": 0.18}}, "without_it_on_the_same_k_points": {"sizes_of_spin_moments_μB": {"Ta": 0.18}}, "list_of_orders": [{"order": "the ground state's order (spins opposed in all of the Ta–Ta pairs at 3.65 Å, none at 4.63 Å and none at 6.09 Å)", "energy_meV_per_magnetic_atom": -10.6}, {"order": "spins opposed in half of the Ta–Ta pairs at 3.65 Å, half at 4.63 Å and all at 6.09 Å", "energy_meV_per_magnetic_atom": -8.9}, {"order": "spins opposed in half of the Ta–Ta pairs at 3.65 Å, half at 4.63 Å and none at 6.09 Å", "energy_meV_per_magnetic_atom": -8.6}, {"order": "spins opposed in half of the Ta–Ta pairs at 3.65 Å, all at 4.63 Å and none at 6.09 Å", "energy_meV_per_magnetic_atom": -5.4}, {"order": "parallel spins", "energy_meV_per_magnetic_atom": 0}]}, "ground_state": {"method": "r²SCAN", "program": "dft", "energy_above_hull_meV_per_atom": 34}, "notes_on_the_results": {"notes": ["By their coarse meshes of k-points, the list's energies can be several meV off.", "Spins are parallel out to 2.89 Å, and opposed in all of the Ta–Ta pairs at 3.65 Å and in none at 4.63 Å. The spins form alternating (100) layers, 2.3 Å apart.", "This is the lowest state found from 14 collinear starts. The list's distances and energies, per Ta, are from rougher runs with fewer k-points, on the structure relaxed from parallel spins. With the full k-points, and relaxed only where that promised a gain, this state lies 10.6 meV per Ta below parallel spins. Relaxing this order promised next to no gain, so its structure is the one to which the parallel start relaxed. The list leaves out further states, from +40 up.", "Where a spin is spread over several atoms, as here, the gap in r²SCAN was typically about half of HSE06's in our tests."]}}